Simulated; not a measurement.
{"formula": "SnTe2", "space_group": "I-42d", "property": "band gap under pressure", "method": {"name": "r²SCAN+rVV10, from cells of slightly less and more volume with the shape and atoms relaxed, at 0 K", "program": "dft", "known_error": "In our tests of r²SCAN on nine mostly stiff crystals without moments, the gap's dE/d ln V was on average 1.0 eV from the measured one and its dE/dP 7 meV per GPa, though a soft crystal's error per GPa can be many times that."}, "notes": ["The slopes leave out spin–orbit coupling, which can change them.", "The remaining notes are on the crystal's structure and ground state.", "Without spin–orbit coupling, a narrow gap in r²SCAN+rVV10 of a compound of Sb, Te, Hg or Tl can be too wide as well as too narrow.", "With spin–orbit coupling a gap in r²SCAN+rVV10 is usually too narrow, so it needn't be nearer the real one than the gap without."], "structure": {"cell": {"a": 6.184, "c": 11.783}, "sites": [["Sn", "4a", 0, 0, 0], ["Te", "8d", 0.2852, 0.25, 0.125]], "relaxed_in": "r²SCAN+rVV10", "starting_structure": "a calculated one from the Open Quantum Materials Database"}, "values": {"gap_slope_with_pressure_meV_per_GPa": -286, "gap_slope_with_log_volume_eV": 4.84, "least_direct_gap_slope_with_log_volume_eV": 6.13, "hydrostatic_bulk_modulus_GPa": 16.9}, "ground_state": {"method": "r²SCAN+rVV10", "program": "dft", "energy_above_hull_meV_per_atom": 64, "band_gap_eV": 0.58, "band_gap_with_spin_orbit_eV": 0.4, "magnetic_order": "none"}, "notes_on_the_results": {"notes": ["With 2% less and more volume (steps of 0.02 in ln V), and the shape and atoms relaxed, the pressure changes by +0.36 and −0.31 GPa, which is a bulk modulus of 16.9 GPa. Each 1% of volume changes a by 0.53% and c by −0.05%.", "The r²SCAN+rVV10 gap changes by −98 meV when squeezed and by +96 meV when stretched, so dE/d ln V is 4.84 eV and dE/dP is −286.3 meV per GPa.", "The least direct gap changes by −124 meV when squeezed and by +121 meV when stretched, so its dE/d ln V is 6.13 eV and its dE/dP is −362.9 meV per GPa.", "The remaining notes are on the crystal's structure and ground state.", "Another structure of this formula, one built by analogy with a form of SnS₂, in space group P6_3mc, lies 21 meV per atom below the crystal."]}, "run_times": {"this_property": ["r²SCAN+rVV10 relaxation in a fixed cell, 7 runs (6 atoms, 200 k-points): from 6 s (1 step) to 13 s (3 steps) on 16 vCPUs, summing to 60 s.", "r²SCAN+rVV10 single point with band energies, 3 runs (6 atoms, 5×5×5 k-mesh): from 21 s to 22 s (both of those: bands at 32 k-points) on 4 vCPUs (Intel Xeon), summing to 65 s.", "Together these used 20 vCPU-minutes."]}}